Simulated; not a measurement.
{"formula": "SrSc2F8", "space_group": "C2/m", "property": "effective masses", "method": {"name": "r²SCAN without spin–orbit coupling or phonons, as the bare bands' conductivity masses, averaged over each edge's carriers at 300 K", "program": "The DFT code and BoltzTraP2 26.3.1"}, "notes": ["A carrier's mass is the harmonic mean over directions.", "The distance to the next band is the least at one k-point, among the states within 0.1 eV of the edge.", "Values are capped at 50 mₑ. A heavier mass is only rough, and the interpolation's noise can make it far too light.", "Coordinates of k are in the reciprocal axes of the conventional cell.", "The remaining notes are on the crystal's structure and ground state.", "The gap of a halide in r²SCAN is typically 25 to 35% too narrow, by our tests."], "caution": "Some of these results are doubtful; see the notes after them.", "values": {"electron_mass_mₑ": 5.3, "electron_masses_by_direction_mₑ": {"at 22° from c": 2.5, "at 2° from [101]": 6.9, "along b": "over 50"}, "electron_density_of_states_mass_mₑ": 6.9, "effective_density_of_conduction_states_at_300_K_per_cm3": 4.6e+20, "conduction_bottom_at": "Γ", "distance_to_the_next_conduction_band_eV": 0.1, "hole_mass_mₑ": 8.1, "hole_masses_by_direction_mₑ": {"at 9° from [10−1]": 4.9, "along b": 8.8, "at 18° from [101]": 19}, "hole_density_of_states_mass_mₑ": 7.5, "effective_density_of_valence_states_at_300_K_per_cm3": 5.2e+20, "valence_top_at": "zone-boundary point k = (0, 1, 0.5)", "distance_to_the_next_valence_band_eV": 0.28}, "structure": {"cell": {"a": 6.547, "b": 9.784, "c": 4.026, "beta": 100.07}, "sites": [["Sr", "2a", 0, 0, 0], ["Sc", "4h", 0, 0.3237, 0.5], ["F", "4g", 0, 0.2593, 0], ["F", "4i", 0.3928, 0, 0.2216], ["F", "8j", 0.1894, 0.1388, 0.5674]], "relaxed_in": "r²SCAN", "starting_structure": "a calculated one from the Alexandria database"}, "ground_state": {"method": "r²SCAN", "program": "dft", "energy_above_hull_meV_per_atom": 13, "magnetic_order": "none"}, "notes_on_the_results": {"notes": ["Electrons, whose edge lies at Γ: 2.47 mₑ at 22° from c, 6.89 at 2° from [101] and 53 along b, with a harmonic mean of 5.28. Their density-of-states mass, with all bands and valleys, is 6.91 mₑ. At the edge's own wavevector, the next band lies 0.30 eV higher. Among the states within 0.1 eV of the edge, that vertical distance falls to about 0.10 eV."], "on_the_method": {"known_error": "We have no test on bands as narrow as its electrons' and holes', whose masses depend strongly on the functional, and whose real carriers often hop as small polarons."}}, "run_times": {"this_property": ["r²SCAN single point with band energies (11 atoms, 80 k-points, bands at 128 k-points): 12 s on 4 vCPUs (AMD EPYC).", "r²SCAN single point with band energies, 3 runs (11 atoms, 80 k-points): from 7 s to 9 s (both of those: bands at 320 k-points) on 16 vCPUs (AMD EPYC), summing to 24 s.", "BoltzTraP2, band interpolation and Boltzmann transport (11 atoms, 5 bands, 385 irreducible k-points): 7 s on 4 vCPUs (AMD EPYC).", "Together these used 7.7 vCPU-minutes."]}}